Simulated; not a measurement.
{"step": "Ti(N(CH3)2)2* → Ti(N(CH3)2)* + N(CH3)2*", "face": "TiN(100)", "about": "Part of a network of reactions for the thermal atomic layer deposition of TiN on itself. The slab was cut from the crystal at rev-vdW-DF2's lattice (a = 4.230 Å), and is 6.4 Å thick, with its lowest 50% of atoms held and N and Ti outermost. In rev-vdW-DF2 it had the lowest surface energy of 6 endings with the film's own formula, of 6 low-index faces that aren't polar, each in its smallest cell. In rev-vdW-DF2's tests of this slab with Cl, CO and an adatom, a finer k-mesh than the energies' moved an energy of adsorption by up to 0.03 eV (1.4%), a wider cell (where the site was the same) by 0.010 eV (0.5%), and more held layers by 0.12 eV (6.2%), where the percentages are of those energies' mean size. Its low work function can bring the program's warning of density in the vacuum, but 7.5 Å more vacuum moved the energies of NH₃, NH₂ and Br by under 0.001 eV (0.1% of their binding). Vibrations are taken on a rigid slab, so by the reduced mass the stretch of a bond to one of its N, other than H's, can be a quarter or more too low.", "method": "Plane-wave PAW DFT in our DFT code. rev-vdW-DF2 made the structures and vibrations, from starts that learned potentials proposed, and r²SCAN+rVV10, optB88-vdW and RPBE are single points on those structures. optB88-vdW is close kin to rev-vdW-DF2, so their agreement shows little, and RPBE has no dispersion, so it binds large fragments too weakly. A star marks what is adsorbed. Each fragment is alone in its cell on a clean face, where a film that grows is crowded and rough. Energies are electronic, with no zero-point energy unless they say so. The slab is Ti48N48, with its lowest 48 atoms held, in a cell of 1.07 nm² by 22.5 Å, with a dipole correction. Its k-mesh is 2×2 shifted for structures and 3×3 for energies, which are extrapolated from a Gaussian smearing of 0.2 eV. Each energy had a search for lower electronic states. rev-vdW-DF2's also tested for a magnet, and the other methods have spin only where it found one. Wavenumbers are with the slab held still, so by the reduced mass the stretch of a bond to one of its atoms is too low, by up to about half where that atom is much the lighter. Reactants and products are each at their lowest found, and apart, from runs that aren't among those timed here. Atoms count as bonded within 1.22 times the sum of their covalent radii plus 0.1 Å, and hollows of different stacking aren't told apart.", "search": "The learned potential PET-MAD began 18 scans and 40 guesses with the bonds half made, and refined the lowest, which it also tried at 24 other places. Another learned potential climbed from 32 copies of the lowest tops. DFT tried 2 of the lowest paths, and a lower one may exist. Moves between sites and conformers are taken to be faster than the step. One calculator jumped between all these structures, which is the likely cause of any warning on its trajectory's energy.", "known_errors": ["Against 15 barriers of small molecules on Ru, Rh, Ir and NiAl, derived from measurements (three are those of functionals that match molecular beams, one of them RPBE), the mean absolute error was 0.41 eV (46% of the mean size) in rev-vdW-DF2, 0.50 (55%) in r²SCAN+rVV10, 0.35 (39%) in optB88-vdW and 0.16 (18%) in RPBE. On average rev-vdW-DF2 put the 7 from the gas 0.56 eV (77%) too low, the 5 splittings on the surface 0.29 eV (31%) too low and the 3 recombinations 0.28 eV (22%) too high. In rev-vdW-DF2, 29 differences between them of over 0.2 eV (0.87 on average) were 58% off, and 86% had the right sign. So rev-vdW-DF2 missed our pass mark (0.2 eV and 25%, with differences under 50% off and 85% right in sign). RPBE met it. Trends between faces are barely tested. No measured case had a halogen, a precursor or a large ligand, or was on Mo or a silicide.", "In all 26 whole reactions that were checked against tabulated enthalpies (of metal halides, carbonyls and RuO₄), all four methods put the way from the gaseous precursor to the film too far uphill, by a mean 1.6 to 1.9 eV a molecule (47% to 57% of the mean size). Their spread doesn't show this error, and how it's shared among the steps is unknown.", "A random 162 steps were searched again on PET-MAD alone, about three times as hard and from another seed. In rev-vdW-DF2 its top was over 0.1 eV lower (about 14% of a typical barrier) in 24, and that much higher in 11. Only 10 of the lower ones were converged saddles that lead to the products, and those were at most 0.5 eV lower.", "As a test of the program alone, VASP made r²SCAN+rVV10 single points on the same structures for 1099 steps of smaller fragments without spin. Its barriers differed from our DFT code's by a mean 0.004 eV (0.6% of their mean size), and by at most 0.03."], "outcome": "The top is a saddle that was converged on DFT's forces, with a negative curvature along its mode. DFT relaxations from its two sides gave the structures before and after it. Those could stop at 0.05 eV/Å, so either may be a shelf and no true minimum.", "top_above_the_reactants_eV": {"rev-vdW-DF2": 2.1, "r²SCAN+rVV10": 2.11, "optB88-vdW": 2.11, "RPBE": 2.11, "range": "0.01 eV, 0% of their mean size (0.01 eV without RPBE)"}, "reaction_energy_eV": {"rev-vdW-DF2": 1.71, "r²SCAN+rVV10": 1.63, "optB88-vdW": 1.69, "RPBE": 1.49, "range": "0.22 eV, 13% of their mean size (0.08 eV without RPBE)", "signs": "agree"}, "rates": {"about": "By transition-state theory, at kT/h over the highest in free energy of the top and the two sides, with no tunnelling, diffusion or count of equivalent paths. Where two fragments meet, a constant is per site, and is to be multiplied by both coverages. The adsorbate's atoms vibrate harmonically on a rigid slab, with imaginary modes and those under 50 cm⁻¹ raised to that, which understates the entropy of what is loosely bound.", "°C": [200, 300, 400], "forward": {"rev-vdW-DF2_zero_point_change_to_the_top_eV": -0.07, "rev-vdW-DF2_prefactor_over_the_top_at_300_°C_per_s": "3.4e+12", "log10_rate_constant_per_s": {"rev-vdW-DF2": [-9.1, -5.3, -2.7], "r²SCAN+rVV10": [-9.2, -5.4, -2.7], "optB88-vdW": [-9.2, -5.4, -2.7], "RPBE": [-9.2, -5.4, -2.7], "range": [0.1, 0.1, 0.0], "range_without_RPBE": [0.1, 0.1, 0.0]}}, "backward": {"rev-vdW-DF2_zero_point_change_to_the_top_eV": -0.03, "rev-vdW-DF2_prefactor_over_the_top_at_300_°C_per_s": "6.1e+11", "log10_rate_constant_per_s": {"rev-vdW-DF2": [8.0, 8.6, 9.1], "r²SCAN+rVV10": [7.0, 7.8, 8.4], "optB88-vdW": [7.7, 8.4, 8.9], "RPBE": [5.6, 6.6, 7.4], "range": [2.4, 2.0, 1.7], "range_without_RPBE": [1.0, 0.8, 0.7]}}}, "in_rev-vdW-DF2": {"apart": {"Ti(N(CH3)2)2*": "Ti to 1 N and 4 Ti; N to 1 Ti (×2)", "Ti(N(CH3)2)*": "Ti to 1 N and 4 Ti; N to 1 Ti", "N(CH3)2*": "N to 1 Ti"}, "along_the_path": {"before": {"eV_against_the_top_on_the_structures_mesh": -1.67, "parting_Ti1–N6_Å": 2.0, "bonded": "Ti to 1 N and 4 Ti; N to 1 Ti (×2)"}, "top": {"eV_against_the_top_on_the_structures_mesh": 0.0, "parting_Ti1–N6_Å": 3.35, "bonded": "Ti to 1 N and 4 Ti; N to 2 Ti; N to 1 Ti"}, "after": {"eV_against_the_top_on_the_structures_mesh": -0.43, "parting_Ti1–N6_Å": 4.99, "bonded": "Ti to 1 N and 4 Ti; N to 1 Ti (×2)"}}, "at_the_top": {"bonds_to_the_slab_Å": {"Ti1–N(s)": [1.87], "Ti1–Ti(s)": [2.83, 2.85, 3.0, 3.06], "N6–Ti(s)": [2.26, 2.6], "N15–Ti(s)": [2.3]}, "own_bonds_Å": {"C2–N6": 1.46, "N6–C7": 1.44, "C7–H10": 1.14, "Ti1–N15": 2.02, "C11–N15": 1.46, "Ti1–C16": 2.61, "N15–C16": 1.46}, "bader_charge_e": -0.25, "bader_charges_e": {"Ti1": 1.07, "C2": 0.33, "N6": -1.1, "C7": 0.33, "C11": 0.33, "N15": -1.17, "C16": 0.27}, "work_function_eV": {"clean": 3.17, "with_it": 2.93}, "d_band_centre_of_the_bonded_atoms_when_clean_eV": 0.79, "moment_of_the_cell_μB": 0.84, "largest_move_of_a_slab_atom_Å": 0.24, "wavenumbers_cm-1": "67i 73 77 95 114 117 127 176 192 209 242 243 256 282 289 297 317 332 382 479 497 875 899 1013 1033 1054 1054 1091 1101 1124 1125 1167 1196 1348 1367 1372 1379 1387 1406 1415 1424 1427 1436 1444 1458 2454 2701 2816 2838 2841 2854 2857 2893 2915 2954 2968 3008", "structure_Å": "Ti1 0.00 0.00 1.88; C2 3.92 0.66 2.83; H3 4.64 0.22 3.55; H4 4.46 1.41 2.23; H5 3.16 1.20 3.43; N6 3.33 -0.36 1.98; C7 2.68 -1.32 2.84; H8 3.33 -1.67 3.67; H9 2.32 -2.20 2.28; H10 1.76 -0.88 3.37; C11 0.74 2.98 2.86; H12 0.34 4.01 2.70; H13 0.85 2.83 3.95; H14 1.74 2.92 2.40; N15 -0.14 1.98 2.27; C16 -1.40 1.89 3.00; H17 -1.26 1.95 4.09; H18 -2.13 2.68 2.70; H19 -1.93 0.93 2.75; Ti(s) -2.01 -0.52 -0.07; Ti(s) -0.25 2.08 -0.02; Ti(s) 2.35 0.31 0.05; Ti(s) 0.58 -2.23 -0.13; N(s) 0.17 -0.08 0.02; Ti(s) 4.68 -1.29 -0.03"}}, "run_times": ["a search for a fragment's poses with the learned potential PET-MAD (115 atoms): 856 s on 16 vCPUs (AMD EPYC).", "a search for a step's saddles with the learned potential PET-MAD (115 atoms): 2,269 s on 16 vCPUs (AMD EPYC).", "rev-vdW-DF2 search for a saddle and its ends in our DFT code, with the learned potential PET-MAD choosing the steps (115 atoms): 2,231 s on 16 vCPUs (AMD EPYC).", "rev-vdW-DF2 relaxation of a slab in our DFT code (96 atoms): 72 s on 16 vCPUs (Intel Xeon).", "rev-vdW-DF2 single point on a slab in our DFT code, with a search for lower electronic states, 2 runs (96 atoms): 50 to 317 s each on 16 vCPUs (AMD EPYC, Intel Xeon).", "r²SCAN+rVV10 single point on a slab in our DFT code, with a search for lower electronic states (96 atoms): 131 s on 16 vCPUs (AMD EPYC).", "optB88-vdW single point on a slab in our DFT code, with a search for lower electronic states (96 atoms): 105 s on 16 vCPUs (Intel Xeon).", "RPBE single point on a slab in our DFT code, with a search for lower electronic states (96 atoms): 47 s on 16 vCPUs (Intel Xeon).", "searches for saddles and their ends with a learned potential, and not DFT (115 atoms): 30 s on one shared H100.", "rev-vdW-DF2 single point on a slab in our DFT code, with a search for lower electronic states (115 atoms): 322 s on 32 vCPUs (Intel Xeon).", "r²SCAN+rVV10 single point on a slab in our DFT code, with a search for lower electronic states (115 atoms): 912 s on 32 vCPUs (Intel Xeon).", "optB88-vdW single point on a slab in our DFT code, with a search for lower electronic states (115 atoms): 538 s on 32 vCPUs (Intel Xeon).", "RPBE single point on a slab in our DFT code, with a search for lower electronic states (115 atoms): 337 s on 32 vCPUs (Intel Xeon).", "rev-vdW-DF2 force constants of an adsorbate by finite differences in our DFT code, 4 runs (115 atoms): 1,165 to 2,398 s each on 16 vCPUs (AMD EPYC, Intel Xeon)."]}